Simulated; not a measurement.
{"formula": "Sr2AmO4", "space_group": "Pbam", "property": "altermagnetism and spin splitting", "method": {"name": "r²SCAN", "program": "dft", "known_error": "Its classing of a given order agreed with a second analysis for all 137 antiferromagnets in our tests, so it is as sure as the calculated order and structure."}, "notes": ["These values belong to the calculated collinear order, which may well not be the real one, and another order would have others.", "The values leave out spin–orbit coupling.", "The remaining notes are on the crystal's structure and ground state.", "Nearly all the compounds of Am from which the hull is built are copies of like elements' compounds, so a missing competing phase is likelier than usual.", "A partly filled 5f shell has several states in r²SCAN, and a calculation can end in one that is up to 0.1 eV per atom above the lowest, with another gap and another ranking of the magnetic orders. In our tests against measurement, r²SCAN bound trivalent americium too weakly, by about 0.8 eV for each Am atom, and tetravalent by 0.4. So it can make americium divalent where it really isn't.", "The moments on americium are the spins alone, without the orbital moment, which opposes the spin and is usually as large or larger. The real moments on americium, and their order, may be quite different, or they may vanish.", "r²SCAN puts the filled 5f levels of americium too high and the empty ones too low, so the real gap may be much wider than r²SCAN's, as it was by 1.5 to 2 eV in our tests of three dioxides.", "With spin–orbit coupling a gap in r²SCAN is usually too narrow, so it needn't be nearer the real one than the gap without.", "r²SCAN can choose the wrong magnetic order, or give one to a crystal that really has none."], "structure": {"cell": {"a": 6.102, "b": 10.221, "c": 3.609}, "sites": [["Sr", "4g", 0.0658, 0.3201, 0], ["Am", "2b", 0, 0, 0.5], ["O", "4g", 0.2221, 0.0459, 0], ["O", "4h", 0.141, 0.8072, 0.5]], "relaxed_in": "r²SCAN", "starting_structure": "a guess, made by putting other elements into another crystal's structure, with its cell estimated from like compounds, by learned potentials and a fit to DFT's volumes"}, "values": {"is_altermagnet": false, "largest_spin_moment_within_a_sphere_μB": 4.55, "best_other_order_less_best_altermagnet_meV_per_magnetic_atom": -9.4}, "ground_state": {"method": "r²SCAN", "program": "dft", "energy_above_hull_meV_per_atom": 0, "magnetic_order": "antiferromagnetic"}, "notes_on_the_results": {"notes": ["In the calculated order, spins are opposed in all of the Am–Am pairs at 3.61 Å. The real crystal's pattern can be another.", "It isn't an altermagnet, since a translation takes one spin's atoms to the other's, which makes the two spins' bands the same at every k-point. Of the orders that were searched, the best altermagnet lies 9.4 meV per Am higher. That compares the best order of each sort on the structure and k-points of the search's rougher runs, and so leaves out what each gains by relaxing."]}}